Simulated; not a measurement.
{"formula": "CaFe2Ti2(PO4)6", "space_group": "R3", "property": "magnetic ground state among collinear orders", "method": {"name": "r²SCAN", "program": "dft", "known_error": "On insulators without a U in our tests, it told rightly whether a magnet has a net moment or is an antiferromagnet in 124 of 135, missed measured ordered moments by 0.4 μB on average, and gave an order to 9 of 22 that really have none. Its competing phases and elements may have used any of our builds. Put on one zero, their energies agreed within 0.13 meV per atom in nine of ten, but about one magnetic run in fifty ended in another state."}, "notes": ["The moments are spins alone, and a site's is that within a sphere whose radius is about 0.4 of its atom's shortest bond.", "A label such as Fe1 counts that element's sites, in the structure's order."], "caution": "Some of these results are doubtful; see the notes after them.", "values": {"magnetic_order": "ferromagnetic", "kind_of_order_is_decided_in_this_method": true, "net_moment_μB_per_formula_unit": 8.0, "magnetisation_T": 0.22, "site_moments_μB": {"Fe1": 3.92, "Fe2": 2.51, "O1": 0.09, "O7": 0.06, "O8": 0.03}, "list_of_orders": [{"order": "parallel spins", "energy_meV_per_magnetic_atom": 0}, {"order": "spins opposed in half of the Fe1–Fe2 pairs at 6.01 Å", "energy_meV_per_magnetic_atom": 0.9}, {"order": "spins opposed in 1/3 of the Fe1–Fe2 pairs at 6.01 Å", "energy_meV_per_magnetic_atom": 3.6}, {"order": "spins opposed in 2/3 of the Fe1–Fe2 pairs at 6.01 Å", "energy_meV_per_magnetic_atom": 7.5}, {"order": "spins opposed in all of the Fe1–Fe2 pairs at 6.01 Å", "energy_meV_per_magnetic_atom": 11.4}]}, "structure": {"cell": {"a": 8.219, "c": 22.167}, "sites": [["Ca", "3a", 0, 0, -0.0001], ["Fe", "3a", 0, 0, 0.1479], ["Fe", "3a", 0, 0, 0.6478], ["Ti", "3a", 0, 0, 0.3534], ["Ti", "3a", 0, 0, 0.8535], ["P", "9b", 0.0039, 0.2835, 0.7467], ["P", "9b", 0.0403, 0.661, 0.9181], ["O", "9b", 0.0261, 0.8125, 0.1921], ["O", "9b", -0.0333, 0.8005, 0.9131], ["O", "9b", 0.0859, 0.2135, 0.6957], ["O", "9b", 0.086, 0.2269, 0.3994], ["O", "9b", 0.1443, 0.4757, 0.4734], ["O", "9b", 0.1876, 0.7402, 0.9685], ["O", "9b", 0.206, 0.7499, 0.2666], ["O", "9b", 0.1454, 0.4924, 0.7495]], "relaxed_in": "r²SCAN", "starting_structure": "a calculated one from the Materials Project"}, "ground_state": {"method": "r²SCAN", "program": "dft", "energy_above_hull_meV_per_atom": 34}, "notes_on_the_results": {"notes": ["By their coarse meshes of k-points, the list's energies can be several meV off.", "The crystal's relaxation moved far from the starting structure.", "This is the lowest state found from 14 collinear starts. The list's distances and energies, per Fe, are from rougher runs with fewer k-points, on the structure relaxed from parallel spins. With the two compared states relaxed and with the full k-points, the best other state of short period (spins opposed in 1/3 of the pairs at 6.01 Å) lies 3.0 meV per Fe higher. An order that turns over less often, as with two layers up and two down, or unevenly, as with one spin in four, lies closer to parallel spins, at +1.7 meV per Fe with the full k-points, but isn't counted as the best other state. The list leaves out further states, from +8.1 up.", "Without a U, the gap in r²SCAN of a compound with moments on an open d shell can be several times too narrow."]}}